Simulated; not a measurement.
{"formula": "MoSe2", "space_group": "R3m", "property": "one free layer's structure and bands, and the energy to peel it off the crystal", "method": {"name": "r²SCAN+rVV10, with HSE06 for the gap that is marked so", "program": "dft", "known_error": "In our tests its exfoliation energies lay within the wide scatter of measurements for three crystals and 35% under the one measurement for a fourth, the gaps of 11 monolayers were on average a fifth narrower than tunnelling spectra give on a substrate (which itself narrows them), and the ionisation energies of three dichalcogenides were within 0.15 eV of the usual values on a substrate, so that with the narrow gaps their affinities came out 0.4 to 0.6 eV too large, while wide-gap BN's ionisation energy was 1.5 eV too small. Those tests were all without HSE06."}, "notes": ["The layer's values leave out spin–orbit coupling.", "The shortest contact between the crystal's layers is Se–Se.", "The layer was relaxed with about 14 Å of vacuum between its images, keeping its symmetry, and wasn't tested for distortions or unstable vibrations. Its cell is converged to about 0.3% by its stress, with any steps made between relaxations in fixed cells.", "The space group and the ground state are the bulk crystal's, as are the sizes of the errors in the later notes, though their warnings about the method hold for the layer too."], "caution": "Some of these results are doubtful; see the notes after them.", "values": {"exfoliation_energy_meV_per_Å2": 22.4, "exfoliation_energy_meV_per_atom": 71, "layer_band_gap_eV": 1.56, "layer_gap_is_direct": true, "layer_valence_top_at": "K", "layer_conduction_bottom_at": "K", "layer_band_gap_hse06_eV": 1.89, "layer_ionisation_energy_eV": 5.59, "layer_electron_affinity_eV": 4.03, "layer_magnetic_order": "none", "layer_thickness_between_outermost_nuclei_Å": 3.31, "layer_strain_when_freed_percent": 0.0, "layer_spacing_in_the_crystal_Å": 6.53, "shortest_contact_between_layers_Å": 3.75}, "structure": {"free_layer": {"layer_group_in_its_standard_setting": "p-6m2", "cell": {"a": 3.308, "b": 3.308, "gamma": 120.0}, "columns": ["element", "x", "y", "height_Å"], "atoms": [["Mo", 0.6667, 0.3333, 0.0], ["Se", 0.0, 0.0, -1.656], ["Se", 0.0, 0.0, 1.656]], "relaxed_in": "r²SCAN+rVV10"}, "bulk_crystal": {"cell": {"a": 3.308, "c": 19.604}, "sites": [["Mo", "3a", 0, 0, 0], ["Se", "3a", 0, 0, 0.2489], ["Se", "3a", 0, 0, 0.4178]], "relaxed_in": "r²SCAN+rVV10", "starting_structure": "a calculated one from the Open Quantum Materials Database"}}, "ground_state": {"method": "r²SCAN+rVV10", "program": "dft", "energy_above_hull_meV_per_atom": 0, "magnetic_order": "none"}, "notes_on_the_results": {"notes": ["Where the edges lie is less sure than the gap, since other valleys may come close.", "In HSE06, by the DFT code, at the same positions and without spin–orbit coupling, the layer's gap is 1.89 eV, direct or nearly so. The crystal's gap in HSE06 is 1.41 eV.", "The remaining notes are on the crystal's structure and ground state.", "At its size, the gap in r²SCAN+rVV10 is typically 20 to 40% too narrow, by our tests, and can be under half the real one."]}, "run_times": {"this_property": ["r²SCAN+rVV10 single point, 4 runs (3 atoms): from 4 s (49 k-points, cell with vacuum) to 8 s (245 k-points) on 4 vCPUs, summing to 24 s.", "r²SCAN+rVV10 relaxation in a fixed cell, 2 runs (3 atoms, 49 k-points, cell with vacuum): 12 s (3 steps) and 20 s (2 steps) on 4 vCPUs.", "r²SCAN+rVV10 single point with band energies, 2 runs (3 atoms, 49 k-points, cell with vacuum): 7 s (bands at 18 k-points) and 12 s (bands at 63 k-points) on 4 vCPUs.", "HSE06 single point with band energies, 2 runs (3 atoms): 33 s (256 k-points, bands at 4 k-points) and 36 s (98 k-points, bands at 5 k-points, cell with vacuum) on 16 vCPUs.", "Together these used 23 vCPU-minutes."]}}